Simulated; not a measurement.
{"formula": "Cr2W3O12", "space_group": "R-3", "property": "effective masses", "method": {"name": "r²SCAN+U without spin–orbit coupling or phonons, as the bare bands' conductivity masses, averaged over each edge's carriers at 300 K", "program": "The DFT code and BoltzTraP2 26.3.1"}, "notes": ["A carrier's mass is the harmonic mean over directions.", "The distance to the next band is the least at one k-point, among the states within 0.1 eV of the edge.", "Spin–orbit coupling on its heavy atoms can change the masses markedly.", "The moments are held in their order, which a real crystal may have lost at 300 K. Another order, even of nearly the same energy, can halve or double a heavy mass.", "These masses can depend strongly on the U, and with the same U two codes differed by a quarter in one of our tests. Real carriers in such a crystal may hop as small polarons, which are left out.", "Coordinates of k are in the reciprocal axes of the conventional cell.", "The remaining notes are on the crystal's structure and ground state.", "In our tests on oxides, the gap in r²SCAN with a U missed measured ones by 0.5 eV on average, and was about as often too wide as too narrow.", "r²SCAN+U can choose the wrong magnetic order, or give one to a crystal that really has none."], "caution": "Some of these results are doubtful; see the notes after them.", "values": {"electron_mass_mₑ": 18, "electron_masses_by_direction_mₑ": {"in the ab plane": 15, "along c": 29}, "electron_density_of_states_mass_mₑ": 19, "effective_density_of_conduction_states_at_300_K_per_cm3": 2e+21, "conduction_bottom_at": "near k = (0.03, 0.47, 0.53)", "distance_to_the_next_conduction_band_of_its_spin_eV": 0.0, "hole_mass_mₑ": 45, "hole_masses_by_direction_mₑ": {"in the ab plane": 48, "along c": 40}, "hole_density_of_states_mass_mₑ": 19, "effective_density_of_valence_states_at_300_K_per_cm3": 2.2e+21, "valence_top_at": "zone-boundary point k = (0.5, 0, 0.5)", "distance_to_the_next_valence_band_of_its_spin_eV": 0.0}, "structure": {"cell": {"a": 9.197, "c": 23.714}, "sites": [["Cr", "6c", 0, 0, 0.1409], ["Cr", "6c", 0, 0, 0.3568], ["W", "18f", 0.0008, 0.2812, 0.7495], ["O", "18f", 0.0245, 0.8395, 0.1892], ["O", "18f", -0.0124, 0.1657, 0.0932], ["O", "18f", 0.0565, 0.195, 0.6919], ["O", "18f", 0.0551, 0.1977, 0.4029]], "relaxed_in": "r²SCAN+U (U = 1 eV on Cr and 3 eV on W)", "starting_structure": "a calculated one from the Materials Project"}, "ground_state": {"method": "r²SCAN+U", "program": "dft", "energy_above_hull_meV_per_atom": 45, "magnetic_order": "antiferromagnetic"}, "notes_on_the_results": {"notes": ["HSE06 puts the conduction bottom at zone-boundary point k = (0, 0.5, 1), so the electrons' masses may differ from these."], "on_the_method": {"known_error": "We have no test on magnets or on bands as narrow as its electrons' and holes', whose masses depend strongly on the functional and the U, and whose real carriers often hop as small polarons."}}, "run_times": {"this_property": ["r²SCAN+U single point with band energies, 6 runs (34 atoms, 4×4×4 k-mesh, spin-polarised): from 28 s (bands at 1 k-point) to 5.2 min (bands at 320 k-points) on 16 vCPUs (AMD EPYC), summing to 15 min.", "BoltzTraP2, band interpolation and Boltzmann transport (34 atoms, 22 bands, 157 irreducible k-points): 9 s on 4 vCPUs (AMD EPYC).", "Together these used 4.1 vCPU-hours."]}}